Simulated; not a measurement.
{"formula": "BaCu2Sn2", "space_group": "P4/nmm", "property": "optical response and colour of a metal", "method": {"name": "r²SCAN", "program": "dft", "known_error": "In our tests on 21 metals, its reflectance near 633 nm missed the measured one by 4 percentage points in the median, but by 19 to 28 in copper, TiN and AuAl₂, and in an earlier test by 38 in VN."}, "notes": ["The spectrum is that of independent particles, without local fields or spin–orbit coupling. The free electrons' damping isn't calculated, but taken as 0.1 eV. The transitions between bands are smeared by 0.1 eV, and their lifetimes, which would smooth peaks and dips, are left out.", "A reflectance is a flat surface's at normal incidence, and the colour is that of its mirror reflection in daylight. They and ε are means over polarisations. The film is free-standing and has that mean ε, and the sunlight is AM1.5G. The sphere is far smaller than the wavelength, and a value for a range is a mean over photon energy. The dip is the lowest clear local minimum from 390 to 750 nm, and its place is only rough.", "r²SCAN puts the filled d bands of Cu too high, so any transitions from them begin too low, in a true metal by some tenths of an eV.", "The lowest plasmon is taken as the first energy at which ε₁ rises through zero with an ε₂ under 2, or under 5 if that zero is sharp. The strongest peak of energy loss can lie far higher. Over 8 eV ε₁ often grazes zero, so the plasmon can be many eV wide, and another zero could have counted. Its energy hasn't been tested against measurement."], "caution": "The crystal's structure or ground state is in some doubt; see the notes after the results.", "structure": {"origin_choice": 2, "cell": {"a": 4.64, "c": 10.922}, "sites": [["Ba", "2c", 0.25, 0.25, 0.2422], ["Cu", "2a", 0.75, 0.25, 0], ["Cu", "2c", 0.25, 0.25, 0.6313], ["Sn", "2b", 0.75, 0.25, 0.5], ["Sn", "2c", 0.25, 0.25, 0.8813]], "relaxed_in": "r²SCAN", "starting_structure": "a calculated one from the Open Quantum Materials Database"}, "values": {"unscreened_plasma_energy_of_free_electrons_eV": 5.07, "least_unscreened_plasma_energy_over_polarisations_eV": 3.69, "polarisation_of_plasmon_and_onset": "across c", "lowest_plasmon_eV": 11.86, "interband_onset_eV": null, "reflectance_percent": {"450 nm": 42, "550 nm": 40, "633 nm": 55, "650 nm": 57}, "permittivity_at_633_nm": {"ε1": -5.2, "ε2": 9.2}, "dip_in_reflectance": {"wavelength_nm": 520, "reflectance_percent": 37}, "interband_ε2": {"0.5 eV": 36, "0.75 eV": 23, "1 eV": 19, "1.25 eV": 22, "1.5 eV": 18, "2 eV": 8.6, "3 eV": 12, "5 eV": 5.8}, "plasmonic_quality_−ε1/ε2_at_633_nm": 0.56, "colour_CIELAB": {"L*": 71, "a*": 12, "b*": 3, "C*": 12}, "sunlight_absorbed_by_an_opaque_piece_percent": 41, "daylight_through_a_10_nm_film_percent": 46, "width_of_hyperbolic_range_eV": 0.0, "absorption_of_a_small_sphere_in_water_um2_per_um3": {"400 to 700 nm": 22, "700 to 1350 nm": 7.0}, "mean_interband_ε2_from_800_to_2500_nm": 22}, "ground_state": {"method": "r²SCAN", "program": "dft", "energy_above_hull_meV_per_atom": 65, "magnetic_order": "none"}, "notes_on_the_results": {"notes": ["The free electrons' plasma energy is 5.07 eV (5.6 across c and 3.7 along c). The plasmon is given for light polarised across c, where the crystal conducts best. That polarisation's ε₁ first rises through zero at 2.37 eV, but with an ε₂ of 8.7 that is too damped to count as a plasmon. The lowest zero that is sharp, or has little loss, is the plasmon at 11.86 eV.", "Up to 8 eV, the mean ε₂ of the transitions between bands has a local peak of 12 at 3.1 eV. For light polarised across c, the ε₂ of the transitions between bands is already over 1 at 0.3 eV, the lowest energy that is looked at, so no onset is given. A clear window, in which it stays under 1 just above the plasmon, is looked for only where the plasmon lies under 5 eV.", "At 633 nm, by axis, ε is −7.1 + 10i across c and −1.4 + 7.5i along c. Depending on the polarisation, it reflects 61% across c and 42% along c, a contrast of 19 points.", "Between 0.5 and 5 eV, a small sphere of it in water absorbs with its most prominent peak at 2.20 eV, where its cross-section for each volume is 27 μm² per μm³ and ε is −3.3 + 8.2i for the polarisation that absorbs most. By 5 eV that cross-section has risen further, to 92. The sphere's plasmon needs ε₁ near −3.5 and a small ε₂.", "From 2.77 eV to 4.07 eV, ε₁ is negative for one polarisation and positive for another, and that is the widest of several such stretches. But to count as hyperbolic it has to be larger in size than ε₂ in both, and no such range is 0.05 eV wide. Within that stretch it comes nearest at 3.88 eV, where ε is −2.8 + 9.1i across c and 2.2 + 10i along c.", "The remaining notes are on the crystal's structure and ground state.", "Another structure of this formula, one built by analogy with a form of SrCu₂Sn₂, in space group C2/m, lies 30 meV per atom below the crystal."]}, "run_times": {"this_property": ["r²SCAN single point with independent-particle optics (10 atoms, 256 k-points, 128-point k-mesh for the optics, 154 bands, k·p interpolation between the k-points): 2.7 min on 4 vCPUs (Intel Xeon)."]}}